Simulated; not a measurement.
{"formula": "CrHfSe4", "space_group": "P2/m", "property": "magnetic ground state among collinear orders", "method": {"name": "r²SCAN+rVV10", "program": "dft", "known_error": "On metals of V to Ni other than oxides and halides in our tests, it told rightly whether a magnet has a net moment or is an antiferromagnet in 82 of 96, made strong magnets' net moments 14% too large on average, and gave moments to 13 of 22 that have no magnetic order. Its competing phases and elements may have used any of our builds. Put on one zero, their energies agreed within 0.13 meV per atom in nine of ten, but about one magnetic run in fifty ended in another state."}, "notes": ["The moments are spins alone, and a site's is that within a sphere whose radius is about 0.4 of its atom's shortest bond.", "A label such as Se1 counts that element's sites, in the structure's order.", "The values with spin–orbit coupling rest on a further run, with no atom moved and the spins started along c. All the others leave it out.", "The polarisation is averaged over about 0.1 eV.", "Moments that are too large can reverse the polarisation's sign, as they do in iron.", "In our tests, without rVV10, r²SCAN made most magnetic metals' net moments too large, a few by over half. A weak moment can be several times too large, and even a large one may not be real.", "Without a U, r²SCAN+rVV10 can turn an insulating sulfide or selenide with moments into a metal, as r²SCAN did GaV₄S₈ in our tests, though most such metals had no gap in HSE06 either."], "caution": "Some of these results are doubtful; see the notes after them.", "values": {"magnetic_order": "ferromagnetic", "kind_of_order_is_decided_in_this_method": true, "net_moment_μB_per_formula_unit": 2.39, "magnetisation_T": 0.2, "site_moments_μB": {"Cr": 2.73, "Se1": -0.09, "Se2": -0.14}, "spin_polarisation_at_fermi_level_percent": 49, "with_spin_orbit": {"sizes_of_spin_moments_μB": {"Cr": 2.74}, "net_spin_moment_μB_per_formula_unit": 2.4}, "without_it_on_the_same_k_points": {"sizes_of_spin_moments_μB": {"Cr": 2.73}, "net_spin_moment_μB_per_formula_unit": 2.36}, "list_of_orders": [{"order": "parallel spins", "energy_meV_per_magnetic_atom": 0}, {"order": "spins opposed in none of the Cr–Cr pairs at 3.66 Å, half at 6.00 Å and none at 6.19 Å", "energy_meV_per_magnetic_atom": 5.0}, {"order": "spins opposed in none of the Cr–Cr pairs at 3.66 Å, all at 6.00 Å and none at 6.19 Å", "energy_meV_per_magnetic_atom": 17.8}, {"order": "spins opposed in none of the Cr–Cr pairs at 3.66 Å, none at 6.00 Å and all at 6.19 Å", "energy_meV_per_magnetic_atom": 38}, {"order": "spins opposed in all of the Cr–Cr pairs at 3.66 Å, all at 6.00 Å and none at 6.19 Å", "energy_meV_per_magnetic_atom": 66}]}, "structure": {"cell": {"a": 6.199, "b": 3.66, "c": 5.985, "beta": 90.05}, "sites": [["Cr", "1a", 0, 0, 0], ["Hf", "1e", 0.5, 0.5, 0], ["Se", "2m", 0.3242, 0, 0.2618], ["Se", "2n", 0.1493, 0.5, 0.7528]], "relaxed_in": "r²SCAN+rVV10", "starting_structure": "a calculated one from the Alexandria database"}, "ground_state": {"method": "r²SCAN+rVV10", "program": "dft", "energy_above_hull_meV_per_atom": 60}, "notes_on_the_results": {"notes": ["By their coarse meshes of k-points, the list's energies can be several meV off.", "This is the lowest state found from 15 collinear starts. The list's distances and energies, per Cr, are from rougher runs with fewer k-points, on the structure relaxed from parallel spins. With the two compared states relaxed and with the full k-points, the best other state lies 5.5 meV per Cr higher. The list leaves out further states, from +41 up."]}}